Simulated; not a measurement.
{"formula": "Ba2GeSbSe5", "space_group": "Cmc2_1", "property": "relaxed structure and formation energy", "method": {"name": "r²SCAN+rVV10", "program": "dft"}, "notes": ["A learned potential took the relaxation's first steps, and DFT finished it. No distortion of lower symmetry was looked for, except any that an order of spins or orbitals brings, so the crystal may be unstable against one.", "The values with spin–orbit coupling rest on a further run, with no atom moved. All the others leave it out.", "The hull is built from a list of measured and predicted phases of these elements, in the same method. Most of those were relaxed by a learned potential and then loosely by DFT, which in a few left the potential's cell as it was.", "The states at the Fermi level are averaged over about 0.1 eV.", "A label such as Ba1 counts that element's sites, in the structure's order.", "Our list of phases has no other structure of this formula, so none was compared."], "structure": {"cell": {"a": 4.519, "b": 18.369, "c": 12.789}, "sites": [["Ba", "4a", 0, 0.1155, 0], ["Ba", "4a", 0, 0.126, 0.3663], ["Ge", "4a", 0, 0.4493, 0.2573], ["Sb", "4a", 0, 0.2066, 0.6594], ["Se", "4a", 0, 0.0282, 0.6827], ["Se", "4a", 0, 0.292, 0.0196], ["Se", "4a", 0, 0.3194, 0.3152], ["Se", "4a", 0, 0.3474, 0.6823], ["Se", "4a", 0, 0.4956, 0.9276]], "relaxed_in": "r²SCAN+rVV10", "before_relaxation": {"source": "a calculated one from the Alexandria database", "space_group": "Cmc2_1", "cell": {"a": 4.521, "b": 18.726, "c": 13.173}, "sites": [["Ba", "4a", 0, 0.1177, 0], ["Ba", "4a", 0, 0.1262, 0.3624], ["Ge", "4a", 0, 0.4476, 0.2575], ["Sb", "4a", 0, 0.2051, 0.6562], ["Se", "4a", 0, 0.0286, 0.6793], ["Se", "4a", 0, 0.2932, 0.0198], ["Se", "4a", 0, 0.3201, 0.3121], ["Se", "4a", 0, 0.3459, 0.6803], ["Se", "4a", 0, 0.4965, 0.9235]]}}, "values": {"formation_energy_eV_per_atom": -1.269, "energy_above_hull_meV_per_atom": 36, "cohesive_energy_eV_per_atom": 4.03, "band_gap_eV": 0.0, "states_at_fermi_level_per_eV_per_atom": 0.07, "unenhanced_sommerfeld_coefficient_mJ_per_K2_per_mol_of_atoms": 0.18, "density_g_per_cm3": 5.41, "volume_Å3_per_atom": 29.49, "magnetic_order": "none", "formation_energy_with_spin_orbit_eV_per_atom": -1.266, "band_gap_with_spin_orbit_eV": 0.0, "states_at_fermi_level_with_spin_orbit_per_eV_per_atom": 0.09, "dimensions_of_bonding": 3, "is_polar": true, "nearest_neighbours_Å": {"Ge–Se": 2.4, "Sb–Se": 2.6, "Ba–Se": 3.25}, "neighbours": {"Ba1 and Ba2": "8 Se at 3.25 to 3.68 Å", "Ge": "4 Se (1 at 2.40, 2 at 2.49 and 1 at 2.50 Å) [GeSe₄, with angles of 98, 106 and 131°]", "Sb": "6 Se at 2.60 to 3.29 Å [SbSe₆ octahedron, uneven bonds, angles 78 to 103°]", "Se1": "2 Ge at 2.49 Å (131° apart), 1 Sb at 3.29 Å and 2 Ba at 3.53 and 3.68 Å", "Se2": "2 Sb at 2.88 Å (103° apart) and 3 Ba (1 at 3.25 and 2 at 3.35 Å)", "Se3": "1 Ge at 2.50 Å, 2 Sb at 3.05 Å and 3 Ba (2 at 3.48 and 1 at 3.61 Å)", "Se4": "1 Sb at 2.60 Å and 4 Ba (2 at 3.30 and 2 at 3.32 Å)", "Se5": "1 Ge at 2.40 Å and 4 Ba (2 at 3.27 and 2 at 3.29 Å)"}, "shortest_distances_of_other_pairs_Å": {"Ge–Sb": 3.86}, "lowest_mixture_of_other_formulas": [{"formula": "Ba2GeSe4", "space_group": "P2_1/m", "share_of_atoms": 0.467, "formation_energy_eV_per_atom": -1.604, "structure_is_from": "the Materials Project"}, {"formula": "BaSb2Se4", "space_group": "P2_1/c", "share_of_atoms": 0.311, "formation_energy_eV_per_atom": -0.944, "structure_is_from": "the Materials Project"}, {"formula": "Ba2Ge2Se5", "space_group": "Pnma", "share_of_atoms": 0.2, "formation_energy_eV_per_atom": -1.312, "structure_is_from": "the Materials Project"}, {"formula": "Sb", "share_of_atoms": 0.022}], "energy_above_that_mixture_meV_per_atom": 36}, "notes_on_the_results": {"notes": ["Through its 8 Se, Ba1 shares faces with 3 Ba, edges with 3 Ba, 2 Ge and 3 Sb, and corners with 4 Ba, 2 Ge and 3 Sb. Through its 8 Se, Ba2 shares faces with 3 Ba, edges with 3 Ba, 2 Ge and 3 Sb, and corners with 4 Ba, 1 Ge and 3 Sb. Through its 4 Se, Ge shares edges with 4 Ba and 2 Sb, and corners with 3 Ba and 2 Ge (Ge–Se–Ge 131°). Through its 6 Se, Sb shares edges with 6 Ba, 2 Ge and 2 Sb, and corners with 6 Ba.", "The formation energy is relative to bcc Ba, diamond Ge, rhombohedral Sb and trigonal Se.", "No moments survive from a start with parallel spins."], "on_the_method": {"known_error": "On compounds with a large volume per atom in our tests, it missed measured formation enthalpies by 0.06 eV per atom and volumes by 1.7% on average. Its competing phases and elements may have used any of our builds. Put on one zero, their energies agreed within 0.13 meV per atom in nine of ten, but about one magnetic run in fifty ended in another state."}}, "run_times": {"relaxation_and_ground_state": ["The learned potential PET-MAD, first guess at the structure, which DFT may not use (18 atoms): 20 s on 4 vCPUs (AMD EPYC).", "r²SCAN+rVV10 single point (18 atoms, 20 k-points, spin-polarised): 56 s on 4 vCPUs (Intel Xeon).", "r²SCAN+rVV10 single point, 3 runs (18 atoms): from 7 s (81 k-points, light settings) to 22 s (81 k-points, spin-polarised, light settings) on 16 vCPUs (AMD EPYC), summing to 46 s.", "r²SCAN+rVV10 relaxation (18 atoms, 80 k-points, 9 steps): 40 s on 16 vCPUs (AMD EPYC).", "r²SCAN+rVV10 single point with band energies (18 atoms, 120 k-points, bands at 99 k-points): 70 s on 16 vCPUs (Intel Xeon).", "r²SCAN+rVV10 single point with density of states (18 atoms, 60 k-points, 480-point k-mesh for the density of states): 27 s on 16 vCPUs (AMD EPYC).", "r²SCAN+rVV10+SOC single point with density of states (18 atoms, 60 k-points, 480-point k-mesh for the density of states): 91 s on 16 vCPUs (AMD EPYC).", "Together these used 78 vCPU-minutes."]}}